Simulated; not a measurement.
{"formula": "CuTeSe2", "space_group": "Cm", "property": "relaxed structure and formation energy", "method": {"name": "r²SCAN+rVV10", "program": "dft"}, "notes": ["DFT took every step of the relaxation. No distortion of lower symmetry was looked for, except any that an order of spins or orbitals brings, so the crystal may be unstable against one.", "The values with spin–orbit coupling rest on a further run, with no atom moved. All the others leave it out.", "The hull is built from a list of measured and predicted phases of these elements, in the same method. Most of those were relaxed by a learned potential and then loosely by DFT, which in a few left the potential's cell as it was.", "In our tests the cohesive energies of 22 transition metals missed by 0.4 eV per atom on average, and a compound carries its elements' errors in proportion.", "The states at the Fermi level are averaged over about 0.1 eV.", "A label such as Cu1 counts that element's sites, in the structure's order.", "The formation energy is relative to fcc Cu, trigonal Te and trigonal Se.", "Our list of phases has no other structure of this formula, so none was compared."], "caution": "Some of these results are doubtful; see the notes after them.", "values": {"formation_energy_eV_per_atom": -0.015, "energy_above_hull_meV_per_atom": 96, "cohesive_energy_eV_per_atom": 3.02, "band_gap_eV": 0.0, "states_at_fermi_level_per_eV_per_atom": 0.28, "unenhanced_sommerfeld_coefficient_mJ_per_K2_per_mol_of_atoms": 0.66, "density_g_per_cm3": 5.76, "volume_Å3_per_atom": 25.17, "magnetic_order": "none", "formation_energy_with_spin_orbit_eV_per_atom": -0.014, "band_gap_with_spin_orbit_eV": 0.0, "states_at_fermi_level_with_spin_orbit_per_eV_per_atom": 0.29, "dimensions_of_bonding": 3, "is_polar": true, "nearest_neighbours_Å": {"Cu–Se": 2.35, "Te–Se": 2.5}, "neighbours": {"Cu1 and Cu2": "4 Se at 2.35 to 2.51 Å [CuSe₄, with angles of 85 to 121°]", "Te1": "3 Se (1 at 2.60, 1 at 2.61 and 1 at 3.11 Å, the nearest two 89° apart)", "Te2": "2 Se at 2.50 and 2.52 Å (106° apart)", "Se1": "2 Cu at 2.36 and 2.43 Å and 1 Te at 2.61 Å", "Se2": "3 Cu (2 at 2.35 and 1 at 2.51 Å) and 1 Te at 2.60 Å", "Se3": "2 Cu at 2.35 Å and 2 Te at 2.52 and 3.11 Å", "Se4": "1 Cu at 2.35 Å and 1 Te at 2.50 Å (Cu–Se–Te 114°)"}, "shortest_distances_of_other_pairs_Å": {"Cu–Cu": 3.71}, "lowest_mixture_of_other_formulas": [{"formula": "CuSe2", "space_group": "Pnnm", "share_of_atoms": 0.75, "formation_energy_eV_per_atom": -0.147, "structure_is_from": "the Materials Project"}, {"formula": "Te", "share_of_atoms": 0.25}], "energy_above_that_mixture_meV_per_atom": 96, "lower_form_from_a_second_start": {"space_group": "Pm", "cell": {"a": 7.12, "b": 3.646, "c": 7.649, "beta": 103.2}, "sites": [["Cu", "1a", 0, 0, 0], ["Cu", "1b", 0.4325, 0.5, 0.8066], ["Te", "1a", 0.0496, 0, 0.4451], ["Te", "1b", 0.5696, 0.5, 0.2653], ["Se", "1a", 0.4027, 0, 0.6044], ["Se", "1a", 0.8598, 0, 0.6798], ["Se", "1b", 0.2405, 0.5, 0.0373], ["Se", "1b", 0.7587, 0.5, 0.0144]]}}, "structure": {"cell": {"a": 14.768, "b": 3.71, "c": 9.081, "beta": 125.97}, "sites": [["Cu", "2a", 0, 0, 0], ["Cu", "2a", 0.2231, 0, 0.8501], ["Te", "2a", 0.4019, 0, 0.3222], ["Te", "2a", 0.7295, 0, 0.4702], ["Se", "2a", 0.1866, 0, 0.0709], ["Se", "2a", 0.4327, 0, 0.0685], ["Se", "2a", 0.6519, 0, 0.6542], ["Se", "2a", 0.9381, 0, 0.6951]], "relaxed_in": "r²SCAN+rVV10", "before_relaxation": {"source": "a calculated one from the Alexandria database", "space_group": "P1", "cell": {"a": 3.856, "b": 7.591, "c": 7.874, "alpha": 70.04, "beta": 76.12, "gamma": 75.31}, "sites": [["Cu", "1a", 0, 0, 0], ["Cu", "1a", 0.2491, 0.1091, 0.4119], ["Te", "1a", 0.5251, 0.573, 0.3897], ["Te", "1a", 0.8191, 0.4689, 0.8949], ["Se", "1a", 0.0346, 0.2235, 0.698], ["Se", "1a", 0.3156, 0.7885, 0.5982], ["Se", "1a", 0.5732, 0.7977, 0.0569], ["Se", "1a", 0.799, 0.1956, 0.2214]]}}, "notes_on_the_results": {"notes": ["The crystal's relaxation began in space group P1 with 8 atoms in the primitive cell, and ended within 0.03 Å of the higher symmetry of space group Cm.", "Through its 4 Se, Cu1 shares corners with 5 Cu (Cu–Se–Cu 104 to 124°) and 4 Te. Through its 4 Se, Cu2 shares an edge with 1 Te, and corners with 5 Cu (Cu–Se–Cu 104 to 124°) and 4 Te. Through its 3 Se, Te1 shares an edge with 1 Cu, and corners with 5 Cu and 1 Te (Te–Se–Te 96°). Through its 2 Se, Te2 shares corners with 3 Cu and 1 Te (Te–Se–Te 96°).", "The strongest bonds, judged by their lengths, form a three-dimensional network, which would be layers without the Te–Se bonds of 3.11 Å or more.", "Started from a learned potential's guess instead, DFT relaxes the crystal into another form, with space group Pm and 24.17 Å³ per atom, which is 16 meV per atom lower, and which the energy above the hull doesn't count.", "Neighbours in that form: Cu1 has 5 Se (1 at 2.42, 2 at 2.47 and 2 at 2.52 Å) and 1 Te at 3.34 Å [CuSe₅Te octahedron, uneven bonds, angles 83 to 103°]. Cu2 has 4 Se (2 at 2.37, 1 at 2.47 and 1 at 2.50 Å) [CuSe₄ tetrahedron, angles 98 to 119°]. Te1 has 2 Se at 2.48 and 2.53 Å (107° apart) and 1 Cu at 3.34 Å. Te2 has 2 Se at 2.58 Å (93° apart). Se1 has 2 Cu at 2.37 Å and 1 Te at 2.53 Å. Se2 has 1 Cu at 2.42 Å and 1 Te at 2.48 Å (Cu–Se–Te 124°). Se3 has 3 Cu at 2.47 Å and 1 Te at 2.58 Å. Se4 has 3 Cu (1 at 2.50 and 2 at 2.52 Å) and 1 Te at 2.58 Å. The shortest Cu–Cu distance is 3.65 Å.", "In that form the strongest bonds, judged by their lengths, form layers, and the shortest contact between those is Cu–Te at 3.34 Å.", "The other values and the later notes are of the crystal, and not of that form.", "No lower state came from starting with parallel spins.", "Its electrons could fill whole bands, but these overlap the next by at least 1.94 eV."], "on_the_method": {"known_error": "On compounds with a large volume per atom in our tests, it missed measured formation enthalpies by 0.06 eV per atom and volumes by 1.7% on average. Its competing phases and elements may have used any of our builds. Put on one zero, their energies agreed within 0.13 meV per atom in nine of ten, but about one magnetic run in fifty ended in another state."}}, "run_times": {"relaxation_and_ground_state": ["The learned potential PET-MAD, first guess at the structure, which DFT may not use (8 atoms): 14 s on 4 vCPUs (Intel Xeon).", "r²SCAN+rVV10 single point, 2 runs (8 atoms, spin-polarised): 27 s (48 k-points) and 28 s (54 k-points) on 4 vCPUs (Intel Xeon).", "r²SCAN+rVV10 single point, 6 runs (8 atoms, light settings): from 8 s (160 k-points) to 19 s (160 k-points, spin-polarised) on 16 vCPUs (AMD EPYC), summing to 84 s.", "r²SCAN+rVV10 relaxation, 7 runs (8 atoms): from 21 s (84 k-points, 9 steps) to 1.8 min (462 k-points, 11 steps) on 16 vCPUs (AMD EPYC), summing to 5.9 min.", "r²SCAN+rVV10 single point with band energies (8 atoms, 275 k-points, bands at 589 k-points): 33 s on 16 vCPUs (AMD EPYC).", "r²SCAN+rVV10 single point with density of states (8 atoms, 96 k-points, 768-point k-mesh for the density of states): 17 s on 16 vCPUs (AMD EPYC).", "r²SCAN+rVV10+SOC single point with density of states (8 atoms, 96 k-points, 768-point k-mesh for the density of states): 97 s on 16 vCPUs (AMD EPYC).", "Together these used 2.7 vCPU-hours."]}}